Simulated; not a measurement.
{"formula": "Y2ScCu", "space_group": "P4mm", "property": "relaxed structure and formation energy", "method": {"name": "r²SCAN", "program": "dft", "known_error": "On alloys and other crystals with few anions or none in our tests, it missed measured formation enthalpies by 0.05 eV per atom and volumes by 1.5% on average. Its competing phases and elements may have used any of our builds. Put on one zero, their energies agreed within 0.13 meV per atom in nine of ten, but about one magnetic run in fifty ended in another state."}, "notes": ["A learned potential took the relaxation's first steps, and DFT finished it. No distortion of lower symmetry was looked for, except any that an order of spins or orbitals brings, so the crystal may be unstable against one.", "The hull is built from a list of measured and predicted phases of these elements, in the same method. Most of those were relaxed by a learned potential and then loosely by DFT, which in a few left the potential's cell as it was.", "In our tests the cohesive energies of 22 transition metals missed by 0.4 eV per atom on average, and a compound carries its elements' errors in proportion.", "The states at the Fermi level are averaged over about 0.1 eV.", "A label such as Y1 counts that element's sites, in the structure's order.", "The formation energy is relative to hcp Y (ferromagnetic in r²SCAN, unlike the real metal; the moments lower that metal by about 40 meV per Y atom), hcp Sc (ferromagnetic in r²SCAN, unlike the real metal; the moments lower that metal by about 40 meV per Sc atom) and fcc Cu.", "Our list of phases has no other structure of this formula, so none was compared.", "r²SCAN can give a metal moments that are too large, or that the real one lacks, and can choose the wrong order."], "caution": "Some of these results are doubtful; see the notes after them.", "values": {"formation_energy_eV_per_atom": -0.055, "energy_above_hull_meV_per_atom": 83, "cohesive_energy_eV_per_atom": 4.1, "band_gap_eV": 0.0, "states_at_fermi_level_per_eV_per_atom": 0.93, "unenhanced_sommerfeld_coefficient_mJ_per_K2_per_mol_of_atoms": 2.18, "density_g_per_cm3": 4.73, "volume_Å3_per_atom": 25.12, "magnetic_order": "ferromagnetic", "kind_of_order_is_decided_in_this_method": false, "net_moment_μB_per_formula_unit": 1.57, "dimensions_of_bonding": 3, "is_polar": true, "nearest_neighbours_Å": {"Sc–Cu": 2.79, "Y–Cu": 3.04, "Y–Sc": 3.21}, "neighbours": {"Y1": "4 Cu at 3.04 Å, 1 Sc at 3.21 Å and 8 Y (4 at 3.43 and 4 at 3.78 Å)", "Y2": "4 Sc at 3.43 Å and 8 Y (4 at 3.43 and 4 at 3.78 Å)", "Sc": "4 Cu at 2.79 Å, 5 Y (1 at 3.21 and 4 at 3.43 Å) and 4 Sc at 3.43 Å", "Cu": "4 Sc at 2.79 Å and 4 Y at 3.04 Å"}, "shortest_distances_of_other_pairs_Å": {"Cu–Cu": 3.43}, "lowest_mixture_of_other_formulas": [{"formula": "Sc2Cu", "space_group": "Pnma", "share_of_atoms": 0.375, "formation_energy_eV_per_atom": -0.205, "structure_is_by_analogy": true}, {"formula": "Y", "share_of_atoms": 0.375}, {"formula": "YCu", "space_group": "Pnma", "share_of_atoms": 0.25, "formation_energy_eV_per_atom": -0.242, "structure_is_from": "the Materials Project"}], "energy_above_that_mixture_meV_per_atom": 83}, "structure": {"cell": {"a": 3.433, "c": 8.528}, "sites": [["Y", "1a", 0, 0, 0], ["Y", "1b", 0.5, 0.5, 0.3399], ["Sc", "1a", 0, 0, 0.6241], ["Cu", "1b", 0.5, 0.5, 0.7859]], "relaxed_in": "r²SCAN", "before_relaxation": {"source": "a calculated one from the Alexandria database", "space_group": "P4mm", "cell": {"a": 3.412, "c": 8.556}, "sites": [["Y", "1a", 0, 0, 0], ["Y", "1b", 0.5, 0.5, 0.321], ["Sc", "1a", 0, 0, 0.6122], ["Cu", "1b", 0.5, 0.5, 0.7761]]}}, "notes_on_the_results": {"notes": ["Another state ties with parallel spins, which are shown by convention.", "The magnetic order is undecided, since the lowest states are too close to rank with confidence."]}, "run_times": {"relaxation_and_ground_state": ["The learned potential PET-MAD, first guess at the structure, which DFT may not use (4 atoms): 10 s on 4 vCPUs (AMD EPYC).", "r²SCAN single point, 9 runs: from 12 s (4 atoms, 432 k-points, light settings) to 1.8 min (16 atoms, 108 k-points, spin-polarised, light settings) on 4 vCPUs (Intel Xeon), summing to 6.2 min.", "r²SCAN single point, 6 runs (spin-polarised): from 37 s (8 atoms, 216 k-points, light settings) to 3.0 min (16 atoms, 576 k-points) on 16 vCPUs (Intel Xeon), summing to 7.8 min.", "r²SCAN relaxation, 2 runs (4 atoms, 384 k-points, spin-polarised): 70 s (5 steps) and 1.9 min (10 steps) on 4 vCPUs (Intel Xeon).", "r²SCAN relaxation, 5 runs (spin-polarised): from 28 s (8 atoms, 256 k-points, 5 steps) to 1.7 min (16 atoms, 108 k-points, 6 steps) on 16 vCPUs (Intel Xeon), summing to 4.8 min.", "r²SCAN single point (8 atoms, 216 k-points, spin-polarised, light settings): 3.0 min on 4 vCPUs (Intel Xeon).", "r²SCAN single point with band energies (4 atoms, 2,304 k-points, bands at 205 k-points, spin-polarised): 32 s on 16 vCPUs (Intel Xeon).", "Together these used 4.3 vCPU-hours."]}}